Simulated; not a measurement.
{"formula": "La2IrZn2", "space_group": "C2/m", "property": "orbital make-up of the electronic states", "method": {"name": "r²SCAN, with Löwdin's projections of the states", "program": "our DFT code", "known_error": "In our tests on 61 crystals, our DFT code and VASP agreed within 0.05 eV on a centre and 1 point on a share nine times in ten, but another choice of orbitals often changes a share by 10 to 60% of itself, and typically moves a centre by 0.1 eV, or by 0.3 for an early metal's d and 0.7 for a metal's p."}, "notes": ["Our DFT code projects the states on free atoms' orbitals, made orthogonal by Löwdin's method, and our own script averages over energy, so counts and shares are approximate.", "A shell's centre is the mean energy of the middle 80% of its filled states, over all its element's atoms, and its marks are the means around their 10% and 90% points. Its count includes its share of the bonds, so a formally empty shell has one too.", "In our tests against measurement (in arXiv:1505.05245 and arXiv:2007.11150), r²SCAN put the d states of Zn and Cd 1.6 to 3.2 eV too high.", "Energies are from the Fermi level, and states are counted down to −12 eV, or −17 for La 5d and Zn 3d. A shell may have gaps between its marks, so its centre is a mean and needn't be a level. Weight in a distant band can pull a mark far out, and the centre too.", "Densities of states are of both spins, and are converged to about 5%, except beside narrow peaks and in dips. Those at the Fermi level are averaged over about 0.1 eV, so beside a steep edge they take in its tail.", "The rest of the states lies in shells that aren't named, such as most elements' outer s, or in no orbital, as between the atoms. Most metals' empty p shells aren't projected on, so their neighbours' counts and shares take in part of that weight.", "The d shell of La is wide enough to take in part of the neighbours' states, so its weight in the filled states and at the Fermi level can be too high.", "The f shell of La is empty in the free atom, so its count is mixed in from other states, and its weight in the filled states and at the Fermi level depends much on the projection.", "These states are calculated without spin–orbit coupling, which would split Ir 5d."], "values": {"filled_shells": {"La 5d": {"electrons_per_atom": 2.5, "centre_eV": -2.09, "lower_mark_eV": -5.1, "upper_mark_eV": -0.3}, "La 4f": {"electrons_per_atom": 0.2, "centre_eV": -1.67, "lower_mark_eV": -4.1, "upper_mark_eV": -0.2}, "Ir 5d": {"electrons_per_atom": 8.2, "centre_eV": -2.55, "lower_mark_eV": -4.0, "upper_mark_eV": -1.5}, "Zn 3d": {"electrons_per_atom": 9.9, "centre_eV": -7.31, "lower_mark_eV": -7.5, "upper_mark_eV": -7.1}}, "states_at_the_fermi_level_per_eV_per_atom": 0.66, "mean_states_per_eV_per_atom_in_ranges_from_the_fermi_level": {"−1.5 to 0 eV": 0.55, "−0.3 to 0 eV": 0.65, "0 to 0.3 eV": 0.71, "0 to 1.5 eV": 0.85}, "shares_at_the_fermi_level_percent": {"La 5d": 58, "Ir 5d": 8, "La 4f": 6, "Zn 3d": 1, "the rest": 28}, "states_at_the_fermi_level_per_eV_per_atom_of_its_element": {"La 5d": 0.96, "La 4f": 0.1, "Ir 5d": 0.25, "Zn 3d": 0.01}}, "structure": {"cell": {"a": 11.035, "b": 4.079, "c": 11.304, "beta": 110.78}, "sites": [["La", "4i", 0.0031, 0, 0.3428], ["La", "4i", 0.1941, 0, 0.1272], ["Ir", "4i", 0.3057, 0, 0.687], ["Zn", "4i", 0.3164, 0, 0.4498], ["Zn", "4i", 0.4787, 0, 0.1087]], "relaxed_in": "r²SCAN", "starting_structure": "a calculated one from the Alexandria database"}, "ground_state": {"method": "r²SCAN", "program": "our DFT code", "energy_above_hull_meV_per_atom": 24, "magnetic_order": "none"}, "notes_on_the_results": {"notes": ["Within 1.5 eV of the Fermi level the density of states, per eV and atom and averaged over about 0.1 eV, is highest (1.04) at +0.80 eV. Within 1.5 eV of the Fermi level it is lowest (0.42) at −1.30 eV.", "The remaining notes are on the crystal's structure and ground state.", "Another structure of this formula, one from Alexandria in space group C2/m too but with its atoms arranged differently, lies 12 meV per atom below the crystal."]}, "run_times": {"this_property": ["Our DFT code, r²SCAN single point with density of states (10 atoms, 10×10×10 k-mesh, 18×18×18 k-mesh for the density of states): 12 min on 16 vCPUs (AMD EPYC)."]}}